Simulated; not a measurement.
{"formula": "In3Se2", "space_group": "Fdd2", "property": "Bader charges", "method": {"name": "r²SCAN+rVV10, with Bader's analysis of the density", "program": "our DFT code", "known_error": "In our tests on over 100 crystals, our DFT code's and VASP's mean charges of an element differed by 0.01 e in the median, and by about 0.3 e at most, in perchlorates, where our DFT code's match a calculation with all the electrons."}, "notes": ["A Bader charge is not an oxidation state: in a salt it's usually smaller, and in an alloy it also counts how the atoms share the space.", "Our own script averages the atoms' charges, and gives any maximum of the density on a bond between two like atoms of a non-metal or metalloid to those atoms.", "Electrons between the atoms, as in an electride, count as an atom's unless the density has a maximum there."], "caution": "The crystal's structure or ground state is in some doubt; see the notes after the results.", "structure": {"cell": {"a": 12.153, "b": 13.125, "c": 6.391}, "sites": [["In", "8a", 0, 0, 0], ["In", "16b", 0.0522, 0.1451, 0.4595], ["Se", "16b", 0.1034, 0.1922, 0.8751]], "relaxed_in": "r²SCAN+rVV10", "starting_structure": "a calculated one from the Alexandria database"}, "values": {"mean_charges_e": {"In": 0.62, "Se": -0.93}, "mean_basin_volumes_Å3": {"In": 23.5, "Se": 28.4}}, "ground_state": {"method": "r²SCAN+rVV10", "program": "our DFT code", "energy_above_hull_meV_per_atom": 99, "magnetic_order": "none"}, "notes_on_the_results": {"notes": ["The remaining notes are on the crystal's structure and ground state.", "Another structure of this formula, one from Alexandria in space group R-3m, lies 57 meV per atom below the crystal."]}, "run_times": {"this_property": ["Our DFT code, r²SCAN+rVV10 single point with Bader charges (10 atoms, 360 k-points): 22 s on 16 vCPUs (AMD EPYC)."]}}